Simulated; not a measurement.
{"formula": "BiSb3Te6", "space_group": "R-3m", "property": "point defect", "of": {"defect": "interstitial Te"}, "method": {"name": "r²SCAN+rVV10 supercell at one k-point, searched from several starting structures in PBEsol, corrected for its size, and set against HSE06's band edges", "program": "VASP 6.6.1, with our DFT code for the band edges and the permittivity, and pydefect 0.10.1 for the correction", "known_error": "This sort of defect wasn't checked systematically, but donors' levels deeper than 0.1 eV were 0.4 eV from measured ones on average, and anion vacancies' 0.6 eV; formation energies were 0.5 eV off for Schottky and Frenkel pairs, nearly all in halides, and a like calculation of neutral oxygen vacancies was 0.8 eV off."}, "notes": ["The remaining notes are on the crystal's structure and ground state.", "The ground state's band edges weren't searched for again with spin–orbit coupling, so its gap with that may be too wide. The ground state's two gaps alone don't show whether spin–orbit coupling has inverted the bands.", "Without spin–orbit coupling, the gap in r²SCAN+rVV10 of a compound of Pb, Bi or Po can be far wider than the real one, as it is in PbTe and Bi₂Te₃.", "With spin–orbit coupling a gap in r²SCAN+rVV10 is usually too narrow, unless the bands are inverted, so it needn't be nearer the real one than the gap without."], "caution": "Some of these results are doubtful; see the notes after them.", "structure": {"cell": {"a": 8.628, "c": 31.106}, "sites": [["Bi", "6c", 0, 0, 0.3984], ["Sb", "18h", 0.1659, 0.8341, 0.9363], ["Te", "3a", 0, 0, 0], ["Te", "6c", 0, 0, 0.2162], ["Te", "9e", 0.5, 0, 0], ["Te", "18h", 0.1621, 0.8379, 0.1192]], "relaxed_in": "r²SCAN+rVV10", "starting_structure": "an ordered model of a disordered alloy, made by putting other elements into a structure from the Materials Project or the Crystallography Open Database and relaxing it with the learned potential PET-OMat"}, "values": {"host_band_gap_eV": 0.52, "stable_charges": [0], "transition_levels": [], "formation_energy_with_fermi_level_at_valence_band_top_eV": {"+4": 2.08, "+3": 2.18, "+2": 2.05, "+1": 2.11, "0": 1.97, "-2": 3.96}, "formation_energy_with_fermi_level_in_mid_gap_eV": 1.97, "growth_for_these_energies": {"favours_the_defect": "most", "chemical_potentials_from_elements_at_0_K_eV": {"Te": 0.0}, "in_equilibrium_with": ["elemental Te"]}, "opposite_growth": {"chemical_potentials_from_elements_at_0_K_eV": {"Te": -0.22}, "in_equilibrium_with": ["elemental Sb", "solid Bi₂Te₃ from the Materials Project"], "adds_to_formation_energy_eV": 0.22}}, "ground_state": {"method": "r²SCAN+rVV10", "program": "our DFT code", "energy_above_hull_meV_per_atom": 0, "magnetic_order": "none"}, "notes_on_the_results": {"notes": ["Charges from +4 to −2 were calculated, in a supercell of 60 atoms whose images lie 11.5 Å apart. There, at one mean-value k-point, away from Γ, VASP relaxed 24 defect structures with PBEsol, and then, with r²SCAN+rVV10, the best at each charge that the defect held. A relaxation stops, often at its first step in the second functional, once it is predicted to gain under 4 meV more in the first or 8 meV in the second, and that gain is counted. One that runs out of steps may have up to 50 meV left. The size correction (after Kumagai and Oba) uses a static permittivity of 26 to 154 by axis, from our DFT code's perturbation theory with r²SCAN. That functional gives this crystal a direct gap of only 0.39 eV, so the permittivity is a rough one, from a coarse k-mesh that avoids the points of high symmetry.", "Aligned by the mean electrostatic potential, HSE06's valence-band top lies 0.12 eV below r²SCAN+rVV10's, and its conduction-band bottom 0.04 eV above r²SCAN+rVV10's, whose gap is 0.36 eV with the supercell's settings. These values leave out spin–orbit coupling, which narrows the ground state's gap by 0.20 eV. Unless it is said below, a deep level stays put while those edges move, so its depth changes by that edge's shift.", "The defect is neutral at every Fermi level, with no level in the gap. No positive state was found to be stable in the gap (though the crossing (+2/0) lies only 0.04 eV inside the valence band). No negative state was found to be stable in the gap (though the crossing (0/−2) lies only 0.47 eV inside the conduction band).", "At a charge of 0, it has 3 Te at 2.74 to 3.31 Å, 1 Sb at 2.86 Å and 1 Bi at 3.14 Å, and one Te atom has moved 1.4 Å away from it.", "At a charge of +2 it or the atoms near it can rearrange, but the best such structure that was found misses being stable by 0.08 eV where it comes nearest: it has 3 Te at 2.73 to 2.95 Å, and one Te atom has moved 0.8 Å away from it.", "At a charge of +1 and −2, where it isn't stable, the last carriers may be the band's own, which only so small a cell holds near the defect. Only its likeliest places were calculated, so a lower one may have been missed. Only the nearest neighbours are listed, so longer bonds may be left out."]}, "run_times": {"this_property": ["Our DFT code, r²SCAN single point (20 atoms, 16 k-points): 11 s on 4 vCPUs (AMD EPYC).", "Our DFT code, r²SCAN single point (20 atoms, 108 k-points): 8 s on 16 vCPUs (AMD EPYC).", "Our DFT code, r²SCAN single point with band energies, 3 runs (20 atoms, 49 k-points): from 10 s (bands at 14 k-points) to 16 s (bands at 39 k-points) on 16 vCPUs (AMD EPYC), summing to 37 s.", "Our DFT code, r²SCAN single point with band energies (20 atoms, 36 k-points, bands at 4 k-points): 14 s on 4 vCPUs (AMD EPYC).", "Our DFT code, HSE06 single point with band energies (20 atoms, 25 k-points, bands at 5 k-points): 3.6 min on 32 vCPUs (AMD EPYC).", "Our DFT code, r²SCAN DFPT permittivity and Born charges with their ground state (20 atoms, 16 k-points): 5.5 min on 16 vCPUs (AMD EPYC).", "Our DFT code, r²SCAN DFPT Γ-point phonons with their ground state (20 atoms, 16 k-points): 32 min on 16 vCPUs (AMD EPYC).", "pydefect, finite-size charge corrections, 24 runs: 2 to 4 s each on 4 vCPUs, summing to 55 s.", "Its runs, timed or not, include those on the perfect crystal, and any on an element, but not those behind its hull of competing phases."]}}